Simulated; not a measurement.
{"material": "amorphous SiO₂/largely crystalline HfO₂ with an oxide layer of 75% Be and 25% Ge", "family": "dipole layers between amorphous silica and largely crystalline hafnia", "design": {"dopant": "Be", "codopant": "Ge", "share": 25}, "added_cations_1e14_per_cm2": {"Be": 5.44, "Ge": 1.81}, "method": "Learned potentials made this structure. NEP89 quenched the two films, and PET-MAD relaxed them, and then, with every mass set to 25 u, melted the middle of the stack at 5000 K, held it at 3200 K for 4.5 ps, cooled it to 1400 K in 9 ps and then to 100 K, and relaxed it. r²SCAN at 500 eV (PAW, Γ point, dipole correction) then relaxed it for up to 12 steps, towards 0.12 eV/Å. Atoms tagged 0 stayed where the potentials put them, and those tagged 2 moved as one body. The undoped stacks' and crystalline oxides' values were calculated beforehand in the DFT code, with the same PAW files. A threshold shift is the vacuum step of a blank, which is the same stack with a layer of HfO₂, less this stack's.", "check_against_measurements": "This method missed its check: for six elements, differences between mean shifts were 0.32 V off, where 0.25 was allowed and predicting no change gives 0.44. That supports a large change's direction, and not its size. The other quantities are unchecked. No measured shift was compared for Be. No measured shift was compared for Ge.", "limits": "There is no silicon channel, gate metal or fixed charge, and the layer was put at the interface by hand. The potentials have no explicit long-range electrostatics. PET-MAD's energies favour large dipoles more than r²SCAN's do, so it probably exaggerates differences between layers. The slab's free faces can set its gap. The melt's height is fixed by an assumed volume for each oxide, which the added thickness mostly repeats.", "note": "This is one small glass. Its step scatters from glass to glass by 0.6 to 1.2 V, depending on the layer, so only the mean of many is a prediction. A state's shares are as the DFT code divides it among the atoms, and another division would give other shares.", "zero_of_the_shifts": "The blank only adds HfO₂ to HfO₂, which should shift nothing, yet its vacuum step lies 0.26 ± 0.05 V from that of the stack with no layer, for an unknown cause. So the zero of these shifts is unsure by about that much, and those from the blank were mostly more negative than the measured ones.", "threshold_shift_of_all_cells_V": {"mean": 0.095, "standard_error": 0.079, "cells": 124, "mean_from_the_stack_with_no_layer": 0.355}, "r2SCAN": {"vacuum_step_hafnia_less_silica_eV": -2.041, "slab_gap_eV": 3.43, "highest_filled_state_shares": {"O": 0.94, "Si": 0.02, "Hf": 0.0, "Be": 0.04, "Ge": 0.0}, "lowest_empty_state_shares": {"O": 0.44, "Si": 0.01, "Hf": 0.49, "Be": 0.0, "Ge": 0.05}, "threshold_shift_V": 0.038, "largest_force_left_eV_per_angstrom": 0.097, "dopants": {"Be": {"effective_coordination_number": 2.97, "oxygen_bond_angstrom": 1.562, "share_of_its_oxygens_on_Si": 0.77, "share_of_its_oxygens_on_Hf": 0.23}, "Ge": {"effective_coordination_number": 3.9, "oxygen_bond_angstrom": 1.762, "share_of_its_oxygens_on_Si": 0.38, "share_of_its_oxygens_on_Hf": 0.75}}, "Si_O_Si_bridges": 39, "oxygens_on_one_Si": 18, "O_O_bonds": 0}, "structure_from_the_learned_potentials": {"cell_angstrom": [10.5, 10.5, 29.0], "elements": "O O Si O Si Si Si O O O O Si O O O O O O O Si O Si O Si O Si Si O O Si O Si O O O O O Si O O Si O Si Si O O Si O O O O Si Si O O O Si O Si O O O O O O O O Si O Si Si O Hf O O Hf O Hf O O Hf O Hf O O O O O Hf Hf O O Hf O O O O Hf O O Hf O O O O O O O Hf Hf O O O O Hf O Hf O Hf Hf O O Hf Hf Hf O O Hf O O Hf O Hf O O O O Hf O Hf O O O O Be Be Ge Ge Be O O O Be O Be O O O O Be O O", "tags": "011100011011011010010101011011011011110001000101111110110001100010011101221111111222212112211211212112111122122121222221122211212222211122112121111111111111111111", "positions_angstrom": [[1.367, 3.552, 9.388], [9.052, 3.536, 13.026], [6.863, 4.909, 9.856], [5.91, 1.821, 14.246], [2.68, 0.043, 7.593], [1.785, 3.06, 7.892], [7.221, 2.867, 6.276], [6.398, 6.906, 17.434], [8.975, 10.425, 11.084], [1.906, 1.447, 7.825], [4.032, 5.947, 17.249], [3.828, 7.477, 12.456], [5.672, 4.278, 8.98], [4.529, 8.021, 15.504], [5.904, 9.903, 14.262], [3.459, 10.0, 8.939], [5.337, 7.494, 13.045], [0.466, 3.497, 6.966], [2.461, 7.602, 8.918], [5.624, 3.442, 14.335], [6.526, 1.433, 5.875], [1.352, 7.086, 14.557], [8.234, 2.994, 7.629], [7.451, 9.804, 10.959], [9.153, 5.465, 6.899], [4.645, 4.71, 11.575], [0.068, 5.122, 16.265], [6.089, 9.77, 7.109], [7.214, 8.272, 11.393], [4.913, 7.326, 16.895], [8.081, 5.749, 9.217], [10.326, 9.573, 11.13], [6.533, 0.348, 11.758], [5.876, 3.805, 6.489], [1.06, 8.521, 15.181], [2.34, 1.747, 11.378], [5.807, 5.708, 10.915], [10.058, 2.825, 14.062], [10.291, 7.312, 8.212], [7.688, 7.738, 7.687], [4.943, 3.433, 7.8], [0.884, 2.111, 13.488], [8.811, 6.591, 8.02], [9.366, 3.856, 6.746], [3.839, 0.305, 6.445], [3.76, 8.374, 11.114], [5.399, 0.698, 6.842], [2.804, 0.273, 13.755], [1.397, 6.817, 11.221], [9.609, 5.567, 11.396], [1.438, 5.937, 15.74], [10.494, 6.781, 11.962], [8.462, 4.7, 12.1], [5.242, 8.067, 8.899], [7.597, 3.949, 10.935], [5.137, 3.879, 12.839], [3.756, 8.474, 9.47], [8.5, 3.417, 5.357], [6.584, 8.789, 8.277], [3.758, 3.797, 10.586], [9.832, 8.214, 11.849], [1.533, 9.385, 7.296], [3.312, 3.668, 7.59], [7.314, 9.8, 9.326], [7.075, 7.357, 14.988], [0.505, 9.265, 9.689], [5.182, 1.82, 8.032], [1.767, 0.98, 12.711], [7.554, 5.869, 12.851], [2.193, 3.258, 10.808], [1.046, 8.33, 8.475], [1.562, 4.223, 11.894], [8.418, 9.732, 22.109], [4.92, 0.667, 23.636], [4.534, 6.959, 19.767], [8.18, 7.747, 16.634], [0.867, 10.28, 12.133], [6.815, 2.966, 19.387], [9.902, 1.256, 17.399], [4.421, 0.363, 16.282], [10.181, 3.362, 19.397], [10.166, 5.6, 21.827], [1.414, 4.481, 22.113], [3.168, 0.344, 21.824], [3.166, 5.591, 21.818], [6.941, 9.355, 17.988], [10.168, 0.349, 21.816], [5.113, 1.789, 19.586], [3.183, 2.452, 19.648], [6.668, 7.067, 23.209], [1.416, 0.666, 23.637], [3.2, 0.538, 18.776], [2.763, 9.593, 15.409], [1.414, 3.108, 23.587], [4.367, 3.606, 15.41], [1.596, 4.316, 20.031], [4.913, 3.109, 23.591], [10.187, 8.022, 19.574], [3.166, 3.065, 21.631], [4.661, 8.536, 17.956], [5.209, 0.218, 18.155], [8.415, 5.92, 23.643], [8.753, 9.657, 16.011], [3.246, 3.693, 18.005], [2.353, 9.111, 17.468], [8.638, 1.894, 19.55], [10.167, 8.323, 21.63], [6.667, 8.321, 21.626], [6.416, 7.951, 19.415], [10.168, 7.07, 23.215], [4.917, 5.918, 23.632], [6.699, 4.507, 14.864], [10.168, 3.073, 21.629], [8.407, 4.313, 19.97], [3.168, 7.064, 23.206], [3.167, 8.317, 21.622], [10.169, 1.816, 23.211], [6.669, 0.348, 21.819], [6.668, 1.814, 23.214], [1.219, 0.196, 18.119], [1.21, 0.417, 15.991], [8.418, 0.666, 23.637], [1.417, 9.731, 22.108], [3.168, 1.814, 23.215], [3.137, 8.631, 19.402], [4.623, 4.277, 20.056], [8.417, 8.361, 23.582], [3.167, 5.514, 19.317], [4.916, 8.359, 23.58], [8.419, 3.108, 23.584], [4.917, 4.476, 22.112], [6.668, 5.596, 21.821], [8.418, 4.483, 22.114], [1.169, 1.885, 19.322], [5.069, 9.552, 20.012], [8.525, 9.51, 20.068], [1.42, 8.36, 23.581], [4.919, 9.73, 22.108], [1.342, 9.554, 19.986], [8.458, 0.213, 18.429], [1.419, 5.919, 23.638], [6.85, 1.377, 17.882], [6.662, 3.069, 21.633], [9.41, 6.285, 16.239], [2.074, 5.587, 11.64], [6.242, 0.489, 13.187], [9.917, 0.443, 15.781], [4.636, 4.201, 17.005], [7.142, 5.884, 14.363], [2.733, 7.616, 13.677], [9.214, 1.538, 14.651], [6.145, 3.982, 17.786], [6.655, 7.102, 12.109], [0.262, 6.477, 13.55], [5.805, 8.316, 14.413], [10.142, 9.31, 18.103], [10.368, 3.895, 15.223], [1.737, 7.051, 19.348], [8.468, 7.257, 18.858], [5.389, 0.574, 15.104], [3.581, 5.88, 12.049], [0.061, 4.453, 17.75]]}, "structure_after_r2SCAN": {"cell_angstrom": [10.5, 10.5, 29.0], "elements": "O O Si O Si Si Si O O O O Si O O O O O O O Si O Si O Si O Si Si O O Si O Si O O O O O Si O O Si O Si Si O O Si O O O O Si Si O O O Si O Si O O O O O O O O Si O Si Si O Hf O O Hf O Hf O O Hf O Hf O O O O O Hf Hf O O Hf O O O O Hf O O Hf O O O O O O O Hf Hf O O O O Hf O Hf O Hf Hf O O Hf Hf Hf O O Hf O O Hf O Hf O O O O Hf O Hf O O O O Be Be Ge Ge Be O O O Be O Be O O O O Be O O", "tags": "011100011011011010010101011011011011110001000101111110110001100010011101221111111222212112211211212112111122122121222221122211212222211122112121111111111111111111", "positions_angstrom": [[1.367, 3.552, 9.388], [9.085, 3.657, 13.033], [6.852, 4.928, 9.858], [5.928, 1.925, 14.245], [2.68, 0.043, 7.593], [1.785, 3.06, 7.892], [7.221, 2.867, 6.276], [6.399, 7.149, 17.471], [8.985, 10.488, 11.051], [1.906, 1.447, 7.825], [4.039, 6.165, 17.258], [3.836, 7.52, 12.462], [5.672, 4.278, 8.98], [4.53, 8.199, 15.514], [5.925, 10.005, 14.24], [3.459, 10.0, 8.939], [5.342, 7.557, 13.06], [0.466, 3.497, 6.966], [2.461, 7.602, 8.918], [5.639, 3.543, 14.352], [6.526, 1.433, 5.875], [1.384, 7.177, 14.565], [8.234, 2.994, 7.629], [7.457, 9.878, 10.953], [9.153, 5.465, 6.899], [4.65, 4.765, 11.576], [0.069, 5.238, 16.248], [6.089, 9.77, 7.109], [7.234, 8.359, 11.432], [4.914, 7.548, 16.924], [8.081, 5.749, 9.217], [10.335, 9.639, 11.121], [6.542, 0.444, 11.733], [5.876, 3.805, 6.489], [1.12, 8.607, 15.216], [2.366, 1.809, 11.38], [5.801, 5.751, 10.896], [10.08, 2.926, 14.058], [10.291, 7.312, 8.212], [7.688, 7.738, 7.687], [4.943, 3.433, 7.8], [0.902, 2.201, 13.488], [8.811, 6.591, 8.02], [9.366, 3.856, 6.746], [3.839, 0.305, 6.445], [3.769, 8.402, 11.112], [5.399, 0.698, 6.842], [2.809, 0.356, 13.748], [1.406, 6.871, 11.235], [9.603, 5.673, 11.396], [1.451, 6.029, 15.749], [10.508, 6.864, 11.98], [8.465, 4.794, 12.1], [5.242, 8.067, 8.899], [7.596, 4.005, 10.964], [5.137, 3.962, 12.858], [3.756, 8.474, 9.47], [8.5, 3.417, 5.357], [6.584, 8.789, 8.277], [3.754, 3.859, 10.592], [9.858, 8.302, 11.887], [1.533, 9.385, 7.296], [3.312, 3.668, 7.59], [7.314, 9.8, 9.326], [7.07, 7.459, 14.991], [0.505, 9.265, 9.689], [5.182, 1.82, 8.032], [1.769, 1.06, 12.705], [7.55, 5.957, 12.856], [2.196, 3.312, 10.806], [1.046, 8.33, 8.475], [1.554, 4.279, 11.883], [8.405, 10.014, 22.129], [4.907, 0.95, 23.656], [4.513, 7.219, 19.78], [8.192, 7.873, 16.628], [0.868, 10.369, 12.114], [6.807, 3.22, 19.392], [9.887, 1.469, 17.356], [4.451, 0.516, 16.264], [10.171, 3.607, 19.434], [10.152, 5.882, 21.847], [1.4, 4.763, 22.133], [3.155, 0.626, 21.844], [3.153, 5.874, 21.838], [6.914, 9.622, 18.02], [10.155, 0.632, 21.836], [5.109, 2.056, 19.614], [3.175, 2.71, 19.674], [6.655, 7.35, 23.229], [1.403, 0.948, 23.657], [3.197, 0.84, 18.743], [2.764, 9.755, 15.45], [1.4, 3.39, 23.607], [4.387, 3.731, 15.44], [1.587, 4.584, 20.05], [4.9, 3.392, 23.611], [10.198, 8.298, 19.599], [3.152, 3.348, 21.651], [4.649, 8.77, 17.965], [5.194, 0.477, 18.16], [8.402, 6.202, 23.663], [8.765, 9.794, 16.059], [3.232, 3.925, 18.016], [2.347, 9.362, 17.511], [8.643, 2.149, 19.534], [10.153, 8.605, 21.65], [6.654, 8.603, 21.646], [6.403, 8.228, 19.429], [10.154, 7.352, 23.235], [4.904, 6.201, 23.652], [6.722, 4.601, 14.872], [10.155, 3.356, 21.649], [8.391, 4.571, 19.994], [3.155, 7.347, 23.226], [3.154, 8.6, 21.642], [10.155, 2.098, 23.231], [6.656, 0.631, 21.839], [6.655, 2.096, 23.234], [1.216, 0.471, 18.128], [1.201, 0.567, 15.976], [8.405, 0.949, 23.657], [1.404, 10.014, 22.128], [3.154, 2.097, 23.235], [3.126, 8.878, 19.419], [4.594, 4.544, 20.074], [8.403, 8.644, 23.602], [3.157, 5.768, 19.32], [4.903, 8.642, 23.6], [8.406, 3.39, 23.604], [4.903, 4.759, 22.132], [6.655, 5.878, 21.841], [8.404, 4.766, 22.134], [1.147, 2.138, 19.354], [5.051, 9.817, 20.021], [8.509, 9.774, 20.086], [1.406, 8.642, 23.601], [4.905, 10.013, 22.128], [1.35, 9.834, 20.012], [8.445, 0.456, 18.427], [1.406, 6.201, 23.658], [6.836, 1.637, 17.897], [6.649, 3.352, 21.653], [9.403, 6.398, 16.201], [2.076, 5.641, 11.667], [6.265, 0.583, 13.167], [9.915, 0.587, 15.782], [4.62, 4.411, 17.01], [7.158, 5.982, 14.375], [2.751, 7.657, 13.677], [9.213, 1.643, 14.619], [6.129, 4.241, 17.804], [6.675, 7.192, 12.14], [0.28, 6.566, 13.569], [5.809, 8.425, 14.401], [10.165, 9.596, 18.155], [10.393, 3.98, 15.239], [1.719, 7.315, 19.374], [8.498, 7.531, 18.828], [5.413, 0.676, 15.083], [3.587, 5.924, 12.066], [0.056, 4.624, 17.752]]}, "run_times": ["melt and quench of 2 cells with the learned potential PET-MAD, 64 runs (162 atoms): 2,275 to 5,627 s each on 4 vCPUs (AMD EPYC, Intel Xeon).", "r²SCAN relaxation, 128 runs (162 atoms): 109 to 960 s each on 16 vCPUs (AMD EPYC, Intel Xeon).", "HSE06 single point, 4 runs (162 atoms): 334 to 816 s each on 16 vCPUs (AMD EPYC, Intel Xeon)."]}